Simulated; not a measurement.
{"formula": "Sc2Ni4AlGe3", "space_group": "P-4m2", "property": "electric field gradients and quadrupole couplings", "method": {"name": "r²SCAN", "program": "our DFT code", "known_error": "In our tests on 74 crystals, none a known magnet or with a U, 83 quadrupole couplings lay typically 10% from the measured ones, but small ones can be far off, and in four salts with nearly degenerate d orbitals Fe's Mössbauer splittings were mostly 1.6 to 3 times too large."}, "notes": ["The gradients are for atoms at rest. Vzz is the tensor's principal value of largest size. A coupling is the size of eQVzz/h, for the isotope's tabulated quadrupole moment Q (Stone, IAEA, INDC(NDS)-0833, 2021). A site's number counts its element's sites in the structure's order.", "The gradients are those of the magnetic state, whose order, uneven filling of the orbitals or slight distortion can give a site a gradient or an asymmetry that the structure's symmetry forbids. Where it makes a site's atoms differ, the largest is given. An NQR line leaves out the hyperfine field of that order, which would split it."], "caution": "Some of these results are doubtful; see the notes after them.", "structure": {"cell": {"a": 3.816, "c": 10.088}, "sites": [["Sc", "2g", 0, 0.5, 0.248], ["Ni", "1a", 0, 0, 0], ["Ni", "1b", 0.5, 0.5, 0], ["Ni", "2g", 0, 0.5, 0.6402], ["Al", "1c", 0.5, 0.5, 0.5], ["Ge", "1d", 0, 0, 0.5], ["Ge", "2g", 0, 0.5, 0.8636]], "relaxed_in": "r²SCAN", "starting_structure": "a calculated one from the Alexandria database"}, "values": {"sites": {"Sc": {"Vzz_1e21_V_per_m2": 2.01, "asymmetry": 0.68, "isotope": "45Sc", "quadrupole_coupling_size_MHz": 10.7, "highest_NQR_line_MHz": 2.17}, "Ni1": {"Vzz_1e21_V_per_m2": -1.58, "asymmetry": 0.0, "isotope": "61Ni", "quadrupole_coupling_size_MHz": 6.18, "highest_NQR_line_MHz": 3.09}, "Ni2": {"Vzz_1e21_V_per_m2": -1.49, "asymmetry": 0.0, "isotope": "61Ni", "quadrupole_coupling_size_MHz": 5.85, "highest_NQR_line_MHz": 2.93}, "Ni3": {"Vzz_1e21_V_per_m2": -0.97, "asymmetry": 0.78, "isotope": "61Ni", "quadrupole_coupling_size_MHz": 3.82, "highest_NQR_line_MHz": 2.09}, "Al": {"Vzz_1e21_V_per_m2": -1.6, "asymmetry": 0.0, "Vzz_axis": "along c", "isotope": "27Al", "quadrupole_coupling_size_MHz": 5.68, "highest_NQR_line_MHz": 1.7}, "Ge1": {"Vzz_1e21_V_per_m2": -0.6, "asymmetry": 0.0, "isotope": "73Ge", "quadrupole_coupling_size_MHz": 2.86, "highest_NQR_line_MHz": 0.476}, "Ge2": {"Vzz_1e21_V_per_m2": -3.35, "asymmetry": 0.11, "isotope": "73Ge", "quadrupole_coupling_size_MHz": 15.9, "highest_NQR_line_MHz": 2.64}}}, "ground_state": {"method": "r²SCAN", "program": "our DFT code", "energy_above_hull_meV_per_atom": 76, "magnetic_order": "antiferromagnetic", "kind_of_order_is_decided_in_this_method": false}, "notes_on_the_results": {"notes": ["By Löwdin's projections, Al's p orbital along the axis of Vzz holds 0.98 electrons, and the two across it 0.72 each on average. These counts move charge from anions to cations, so they compare only between sites with like neighbours, and to about 0.03 electron. In our tests such counts followed large changes of a gradient, but not always those of about 10%.", "The gradient at Ni1, Ni2 and Ni3 is less sure than the known error says. In our repeats of gradients over 0.3 × 10²¹ V/m² that passed our other checks, our DFT code's and VASP's sizes differed by over a quarter at 17 of 48 sites of Ni and 12 of 44 of Ir, against 4% of all others.", "At Sc, Ni1, Ni2, Ni3, Ge1 and Ge2, a coarser mesh of k-points may change the gradient by up to a quarter, or by 0.04 × 10²¹ V/m² where it is small.", "The remaining notes are on the crystal's structure and ground state.", "The magnetic order is undecided, since the lowest states are too close to rank with confidence. DFT often gives a metal weak moments that the real one lacks, so this one's may not be real."]}, "run_times": {"this_property": ["Our DFT code, r²SCAN single point with electric field gradients, 2 runs (20 atoms, spin-polarised): 30 s (324 k-points) and 1.7 min (676 k-points) on 16 vCPUs.", "Our DFT code, r²SCAN single point (20 atoms, 324 k-points, spin-polarised): 1.8 min on 16 vCPUs (Intel Xeon).", "Together these used 63 vCPU-minutes."]}}